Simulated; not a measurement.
{"formula": "Zr2NiAl", "space_group": "P-1", "property": "electric field gradients and quadrupole couplings", "method": {"name": "r²SCAN", "program": "our DFT code", "known_error": "In our tests on 74 crystals, 83 quadrupole couplings of various elements lay typically 10% from the measured ones, and within 25% four times in five, though small ones can be far off."}, "notes": ["The gradients are for atoms at rest. Vzz is the tensor's principal value of largest size. A coupling is the size of eQVzz/h, for the isotope's tabulated quadrupole moment Q (Stone, IAEA, INDC(NDS)-0833, 2021). A site's number counts its element's sites in the structure's order.", "The gradient at Ni is less sure than the known error says. In our repeats of gradients over 0.3 × 10²¹ V/m² that passed our other checks, our DFT code's and VASP's sizes differed by over a quarter at 17 of 48 sites of Ni and 12 of 44 of Ir, against 4% of all others."], "caution": "Some of these results are doubtful; see the notes after them.", "values": {"sites": {"Zr1": {"Vzz_1e21_V_per_m2": 4.45, "asymmetry": 0.46, "isotope": "91Zr", "quadrupole_coupling_size_MHz": 19.0, "highest_NQR_line_MHz": 5.48}, "Zr2": {"Vzz_1e21_V_per_m2": -9.57, "asymmetry": 0.46, "isotope": "91Zr", "quadrupole_coupling_size_MHz": 40.7, "highest_NQR_line_MHz": 11.8}, "Ni": {"Vzz_1e21_V_per_m2": 4.08, "asymmetry": 0.82, "isotope": "61Ni", "quadrupole_coupling_size_MHz": 16.0, "highest_NQR_line_MHz": 8.85}, "Al": {"Vzz_1e21_V_per_m2": -1.58, "asymmetry": 0.04, "Vzz_axis": "at 52° to its shortest bond (to Ni)", "isotope": "27Al", "quadrupole_coupling_size_MHz": 5.59, "highest_NQR_line_MHz": 1.68}}}, "structure": {"cell": {"a": 5.036, "b": 5.514, "c": 5.564, "alpha": 106.09, "beta": 91.28, "gamma": 104.34}, "sites": [["Zr", "2i", 0.1509, 0.1232, 0.2696], ["Zr", "2i", 0.251, 0.5229, 0.8566], ["Ni", "2i", 0.3792, 0.0502, 0.8235], ["Al", "2i", 0.308, 0.7086, 0.412]], "relaxed_in": "r²SCAN", "starting_structure": "a calculated one from the Alexandria database"}, "ground_state": {"method": "r²SCAN", "program": "our DFT code", "energy_above_hull_meV_per_atom": 56, "magnetic_order": "none"}, "notes_on_the_results": {"notes": ["By Löwdin's projections, Al's p orbital along the axis of Vzz holds 0.92 electrons, and the two across it 0.84 each on average. These counts move charge from anions to cations, so they compare only between sites with like neighbours, and to about 0.03 electron. In our tests an imbalance of under 0.2 electron followed the gradient poorly.", "At Zr1, Zr2 and Ni, a coarser mesh of k-points may change the gradient by up to a quarter, or by 0.04 × 10²¹ V/m² where it is small.", "Where the asymmetry is near 1, Vzz's sign and axis say little."]}, "run_times": {"this_property": ["Our DFT code, r²SCAN single point with electric field gradients, 2 runs (8 atoms): 23 s (1,404 k-points) and 55 s (2,816 k-points) on 16 vCPUs (AMD EPYC).", "Our DFT code, r²SCAN single point (8 atoms, 630 k-points): 21 s on 16 vCPUs (AMD EPYC).", "Together these used 26 vCPU-minutes."]}}